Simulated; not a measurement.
{"formula": "Rb3Bi2NpSe6", "space_group": "C2/m", "property": "electric field gradients and quadrupole couplings", "method": {"name": "r²SCAN+rVV10", "program": "dft", "known_error": "In our tests on 74 crystals, none a known magnet or with a U, 83 quadrupole couplings lay typically 10% from the measured ones, but small ones can be far off, and in four salts with nearly degenerate d orbitals Fe's Mössbauer splittings were mostly 1.6 to 3 times too large."}, "notes": ["The gradients are for atoms at rest. Vzz is the tensor's principal value of largest size. A coupling is the size of eQVzz/h, for the isotope's tabulated quadrupole moment Q (Stone, IAEA, INDC(NDS)-0833, 2021, and for Bi arXiv:2503.19488). A site's number counts its element's sites in the structure's order. The gradients are calculated with harder PAW data than usual, which can change the gradients at elements other than Bi by about a tenth.", "Spin–orbit coupling is left out, which can move the gradients at and beside Bi and Np. In our tests it moved some heavy elements' by next to nothing, and Bi's in Bi₂Se₃ by over half.", "The gradients are those of the magnetic state, whose order, uneven filling of the orbitals or slight distortion can give a site a gradient or an asymmetry that the structure's symmetry forbids. Where it makes a site's atoms differ, the largest is given. An NQR line leaves out the hyperfine field of that order, which would split it.", "The remaining notes are on the crystal's structure and ground state.", "A partly filled 5f shell has several states in r²SCAN, and a calculation can end in one that is up to 0.1 eV per atom above the lowest, with another gap and another ranking of the magnetic orders.", "The ground state's moments on neptunium are the spins alone, without the orbital moments that spin–orbit coupling brings. The real moments on neptunium, and their order, may be quite different, or they may vanish.", "r²SCAN puts the filled 5f levels of neptunium too high and the empty ones too low, so the real gap may be much wider than r²SCAN's.", "The ground state's band edges weren't searched for again with spin–orbit coupling, so its gap with that may be too wide. The ground state's two gaps alone don't show whether spin–orbit coupling has inverted the bands.", "With spin–orbit coupling a gap in r²SCAN+rVV10 is usually too narrow, unless the bands are inverted, so it needn't be nearer the real one than the gap without.", "r²SCAN+rVV10 can choose the wrong magnetic order, or give one to a crystal that really has none."], "values": {"sites": {"Rb1": {"Vzz_1e21_V_per_m2": -4.67, "asymmetry": 0.09, "isotope": "87Rb", "quadrupole_coupling_size_MHz": 15.1, "highest_NQR_line_MHz": 7.54}, "Rb2": {"Vzz_1e21_V_per_m2": -4.62, "asymmetry": 0.05, "isotope": "87Rb", "quadrupole_coupling_size_MHz": 14.9, "highest_NQR_line_MHz": 7.47}, "Bi": {"Vzz_1e21_V_per_m2": -4.4, "asymmetry": 0.0, "Vzz_axis": "at 57° to its shortest bond (to Se)", "isotope": "209Bi", "quadrupole_coupling_size_MHz": 44.9, "highest_NQR_line_MHz": 7.49}, "Np": {"Vzz_1e21_V_per_m2": null}, "Se1": {"Vzz_1e21_V_per_m2": -14.4, "asymmetry": 0.08}, "Se2": {"Vzz_1e21_V_per_m2": -14.4, "asymmetry": 0.08}}}, "structure": {"cell": {"a": 7.452, "b": 12.906, "c": 8.309, "beta": 107.39}, "sites": [["Rb", "2a", 0, 0, 0], ["Rb", "4g", 0, 0.3328, 0], ["Bi", "4h", 0, 0.1666, 0.5], ["Np", "2d", 0, 0.5, 0.5], ["Se", "4i", 0.2351, 0, 0.7046], ["Se", "8j", 0.2347, 0.3335, 0.7044]], "relaxed_in": "r²SCAN+rVV10", "starting_structure": "a calculated one from the Alexandria database"}, "ground_state": {"method": "r²SCAN+rVV10", "program": "dft", "energy_above_hull_meV_per_atom": 0, "magnetic_order": "antiferromagnetic"}, "notes_on_the_results": {"notes": ["In 10²¹ V/m², Vzz comes out as +5.87 (asymmetry 0.02) at Np. That isn't given as a value, since the f shell may be partly filled, and this calculation can't be relied on for which of its orbitals are filled.", "By Löwdin's projections, Bi's p orbital along the axis of Vzz holds 0.77 electrons, and the two across it 0.74 each on average. These counts move charge from anions to cations, so they compare only between sites with like neighbours, and to about 0.03 electron. In our tests an imbalance of under 0.2 electron followed the gradient poorly."]}, "run_times": {"this_property": ["r²SCAN+rVV10 single point with electric field gradients (24 atoms, 64 k-points, spin-polarised, 800 eV cutoff): 6.4 min on 32 vCPUs (Intel Xeon).", "r²SCAN+rVV10 single point (24 atoms, 64 k-points, spin-polarised): 4.6 min on 16 vCPUs (Intel Xeon).", "Together these used 4.6 vCPU-hours."]}}